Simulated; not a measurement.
{"formula": "SrMg2Au2Zn2", "space_group": "R-3m", "property": "plasma frequency and Fermi velocity", "method": {"name": "r²SCAN", "program": "The DFT code and BoltzTraP2 26.3.1", "known_error": "In our tests on 28 metals, its plasma frequencies missed the measured ones by 13% in the median and were mostly too high, most of all in the magnets Fe and FeSn, at 1.7 and 2.6 times the measured."}, "notes": ["BoltzTraP2 interpolated the bands from 396 irreducible k-points. The sums over the Fermi surface are at 300 K, without spin–orbit coupling. The plasma frequency is Drude's, unscreened. All electrons are taken to have one mean free path λ, which isn't calculated. Correlations that make electrons heavier are left out."], "structure": {"cell": {"a": 4.529, "c": 25.516}, "sites": [["Sr", "3a", 0, 0, 0], ["Mg", "6c", 0, 0, 0.1338], ["Au", "6c", 0, 0, 0.2419], ["Zn", "6c", 0, 0, 0.4217]], "relaxed_in": "r²SCAN", "starting_structure": "a calculated one from the Alexandria database"}, "values": {"plasma_frequency_eV": 5.81, "rms_fermi_velocity_1e5_m_per_s": 8.04, "resistivity_times_mean_free_path_1e-16_ohm_m2": 12.8, "lowest_plasma_frequency_eV": 3.91, "highest_plasma_frequency_eV": 6.55, "resistivity_times_mean_free_path_along_best_axis_1e-16_ohm_m2": 10.4, "resistivity_times_mean_free_path_along_worst_axis_1e-16_ohm_m2": 23.9}, "ground_state": {"method": "r²SCAN", "program": "dft", "energy_above_hull_meV_per_atom": 25, "magnetic_order": "none"}, "notes_on_the_results": {"notes": ["The plasma frequency is 6.55 eV in the ab plane and 3.91 along c, with a root mean square of 5.81. On their own k-mesh, these sums have 0.43 states per eV and atom at the Fermi level.", "The resistivity times λ is 10.4 × 10⁻¹⁶ Ω m² in the ab plane and 23.9 along c, with a harmonic mean of 12.8."]}, "run_times": {"this_property": ["r²SCAN single point with band energies, 2 runs (7 atoms, 338 k-points): 10 s (bands at 58 k-points) and 24 s (bands at 144 k-points) on 4 vCPUs (AMD EPYC).", "r²SCAN single point with band energies, 3 runs (7 atoms, 338 k-points): from 13 s (bands at 320 k-points) to 16 s (bands at 396 k-points) on 16 vCPUs (AMD EPYC), summing to 44 s.", "BoltzTraP2, band interpolation and Boltzmann transport, 3 runs (7 atoms, 5 bands): from 14 s (58 irreducible k-points) to 18 s (396 irreducible k-points) on 4 vCPUs (AMD EPYC), summing to 47 s.", "Together these used 17 vCPU-minutes."]}}